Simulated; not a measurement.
{"formula": "Sr4Pd2Bi5", "space_group": "P2/m", "property": "optical response and colour of a metal", "method": {"name": "r²SCAN+rVV10", "program": "dft", "known_error": "In our tests on 21 metals, its reflectance near 633 nm missed the measured one by 4 percentage points in the median, but by 19 to 28 in copper, TiN and AuAl₂, and in an earlier test by 38 in VN."}, "notes": ["The spectrum is that of independent particles, without local fields or spin–orbit coupling. The free electrons' damping isn't calculated, but taken as 0.1 eV. The transitions between bands are smeared by 0.1 eV, and their lifetimes, which would smooth peaks and dips, are left out.", "The lowest plasmon is taken as the first energy at which ε₁ rises through zero with an ε₂ under 2, or under 5 if that zero is sharp. The strongest peak of energy loss can lie far higher. Over 8 eV ε₁ often grazes zero, so the plasmon can be many eV wide, and another zero could have counted. Its energy hasn't been tested against measurement."], "values": {"unscreened_plasma_energy_of_free_electrons_eV": 2.84, "least_unscreened_plasma_energy_over_polarisations_eV": 2.43, "polarisation_of_plasmon_and_onset": "in the direction in which the crystal conducts best", "lowest_plasmon_eV": 11.38, "interband_onset_eV": null, "reflectance_percent": {"450 nm": 50, "550 nm": 46, "633 nm": 46, "650 nm": 46}, "permittivity_at_633_nm": {"ε1": -0.11, "ε2": 11}, "dip_in_reflectance": {"wavelength_nm": 600, "reflectance_percent": 45}, "interband_ε2": {"0.5 eV": 56, "0.75 eV": 33, "1 eV": 29, "1.25 eV": 20, "1.5 eV": 15, "2 eV": 11, "3 eV": 11, "5 eV": 5.6}, "plasmonic_quality_−ε1/ε2_at_633_nm": 0.01, "colour_CIELAB": {"L*": 74, "a*": 0, "b*": -3, "C*": 3}, "sunlight_absorbed_by_an_opaque_piece_percent": 50, "daylight_through_a_10_nm_film_percent": 35, "width_of_hyperbolic_range_eV": 0.0, "absorption_of_a_small_sphere_in_water_um2_per_um3": {"400 to 700 nm": 15, "700 to 1350 nm": 5.7}, "mean_interband_ε2_from_800_to_2500_nm": 29}, "structure": {"cell": {"a": 7.839, "b": 4.672, "c": 9.407, "beta": 91.42}, "sites": [["Sr", "2m", 0.2597, 0, 0.5949], ["Sr", "2m", 0.2817, 0, 0.1349], ["Pd", "2n", 0.4221, 0.5, 0.3696], ["Bi", "1b", 0, 0.5, 0], ["Bi", "2n", 0.0767, 0.5, 0.3438], ["Bi", "2n", 0.3788, 0.5, 0.8641]], "relaxed_in": "r²SCAN+rVV10", "starting_structure": "a calculated one from the Alexandria database"}, "ground_state": {"method": "r²SCAN+rVV10", "program": "dft", "energy_above_hull_meV_per_atom": 82, "magnetic_order": "none"}, "notes_on_the_results": {"notes": ["A reflectance is a flat surface's at normal incidence, and the colour is that of its mirror reflection in daylight. They and ε are means over polarisations. The film is free-standing, and the sunlight is AM1.5G. The sphere is far smaller than the wavelength, and a value for a range is a mean over photon energy. The dip is the lowest clear local minimum from 390 to 750 nm, and its place is only rough.", "The crystal is so anisotropic that the film is calculated from the whole tensor of ε, and not from its mean. The film's value is the daylight that passes through flat grains which are much wider than the wavelength, averaged over all their orientations, for unpolarised light that falls face on. A single crystal 10 nm thick would pass 26 to 46%, depending on its orientation. A film whose grains are far smaller than its thickness would pass 35%, by Bruggeman's effective medium. We haven't tested either model of the grains against a measured film, and grains of a size between them can give a value outside both.", "The free electrons' plasma energy is 2.84 eV (3.4 at 42° from c, 2.6 at 43° from a and 2.4 along b). The plasmon is given for light polarised in the direction in which the crystal conducts best. With the transitions between bands, the lowest plasmon lies at 11.38 eV, where that polarisation's ε₁ rises through zero and ε₂, with the free electrons' part, is 0.66.", "For light polarised in the direction in which the crystal conducts best, the ε₂ of the transitions between bands is already over 1 at 0.3 eV, the lowest energy that is looked at, so no onset is given. A clear window, in which it stays under 1 just above the plasmon, is looked for only where the plasmon lies under 5 eV.", "At 633 nm, by axis, ε is −9.1 + 18i at 6° from c, −0.22 + 14i nearly perpendicular to the bc plane and 9.0 + 2.1i along b. Depending on the polarisation, the reflectance runs from 26 to 63%, a contrast of 37 points.", "Between 0.5 and 5 eV, a small sphere of it in water absorbs with its most prominent peak at 0.79 eV, where its cross-section for each volume is 8.2 μm² per μm³ and ε is −2.8 + 3.8i for the polarisation that absorbs most. By 5 eV that cross-section has risen further, to 80. The sphere's plasmon needs ε₁ near −3.5 and a small ε₂.", "From 0.3 eV, the lowest energy that is looked at, to 6.14 eV, ε₁ is negative for one polarisation and positive for another. But to count as hyperbolic it has to be larger in size than ε₂ in both, and no such range is 0.05 eV wide. Within that stretch it comes nearest at 2.56 eV, where ε is −7.7 + 11i at 18° from c and 13 + 7.2i along b."]}, "run_times": {"this_property": ["r²SCAN+rVV10 single point with independent-particle optics (11 atoms, 192 k-points, 96-point k-mesh for the optics, 199 bands, k·p interpolation between the k-points): 54 s on 16 vCPUs (AMD EPYC)."]}}